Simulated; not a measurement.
{"formula": "C19H18ClNO", "space_group": "P-1", "property": "refractive index and optical absorption", "method": {"name": "r²SCAN+rVV10 by independent particles, moved to HSE06's gap, without excitons, local fields, phonons or spin–orbit coupling", "program": "dft", "known_error": "In our tests on three crystals of molecules or rare-gas atoms the refractive index was 6 to 9% too high, partly because their relaxed cells are denser than the measured ones."}, "notes": ["Local fields, which are strong in a molecule or a molecular ion, would lower the index most along its bonds, and can halve the birefringence, though they hardly changed a carbonate's.", "The onsets rest on HSE06's gap, which is too narrow in such crystals, and leave out excitons, which lower a real edge and so take back much of that error, or reverse it. In our two tests, that gap lay 0.3 and 0.4 eV above the measured edge of absorption.", "Coordinates of k are in the reciprocal axes of the conventional cell.", "The remaining notes are on the crystal's structure and ground state.", "In a crystal of molecules, the gap in r²SCAN+rVV10 was typically 35 to 45% narrower than by G₀W₀ in our tests."], "values": {"refractive_index_at_long_wavelengths": 1.8, "electronic_permittivity": 3.25, "refractive_index_at_589_nm": 1.85, "refractive_index_at_589_nm_by_polarisation": {"at 39° from c": 1.73, "at 43° from a": 1.89, "at 47° from a": 1.93}, "birefringence_at_long_wavelengths": 0.173, "birefringence_at_589_nm": 0.195, "abbe_number": 22, "onset_of_direct_absorption_at_1_per_μm_eV": 3.72, "onset_above_band_gap_eV": 0.03, "onset_of_direct_absorption_at_10_per_μm_eV": 4.22, "direct_absorption_at_589_nm_per_μm": 0, "efficiency_of_an_ideal_solar_cell_0.5_μm_thick_by_direct_absorption_percent": 0.5}, "structure": {"cell": {"a": 6.228, "b": 8.4, "c": 15.068, "alpha": 102.25, "beta": 92.35, "gamma": 106.51}, "sites": [["C", "2i", 0.0159, 0.2901, 0.3453], ["C", "2i", 0.0151, 0.6969, 0.563], ["C", "2i", 0.0403, 0.8028, 0.1138], ["C", "2i", 0.1122, 0.1068, 0.1605], ["C", "2i", 0.0997, 0.9144, 0.8835], ["C", "2i", 0.158, 0.307, 0.4995], ["C", "2i", 0.1818, 0.9615, 0.1573], ["C", "2i", 0.205, 0.6865, 0.3047], ["C", "2i", 0.2141, 0.4309, 0.1853], ["C", "2i", 0.2243, 0.2858, 0.3158], ["C", "2i", 0.2352, 0.0757, 0.9261], ["C", "2i", 0.2654, 0.2797, 0.216], ["C", "2i", 0.3072, 0.8451, 0.3632], ["C", "2i", 0.33, 0.6022, 0.2478], ["C", "2i", 0.3363, 0.1597, 0.6914], ["C", "2i", 0.3639, 0.3002, 0.47], ["C", "2i", 0.3973, 0.2909, 0.3787], ["C", "2i", 0.4394, 0.3186, 0.7499], ["C", "2i", 0.4625, 0.0783, 0.6344], ["H", "2i", 0.0332, 0.4127, 0.1806], ["H", "2i", 0.025, 0.6264, 0.3021], ["H", "2i", 0.0811, 0.6847, 0.1085], ["H", "2i", 0.1217, 0.7146, 0.7029], ["H", "2i", 0.1343, 0.3183, 0.5711], ["H", "2i", 0.1734, 0.6865, 0.5392], ["H", "2i", 0.1627, 0.8079, 0.8865], ["H", "2i", 0.1568, 0.0987, 0.69], ["H", "2i", 0.2083, 0.9098, 0.4069], ["H", "2i", 0.2636, 0.4285, 0.1161], ["H", "2i", 0.269, 0.3338, 0.954], ["H", "2i", 0.3448, 0.9724, 0.1903], ["H", "2i", 0.3417, 0.3828, 0.7943], ["H", "2i", 0.4025, 0.1041, 0.9604], ["H", "2i", 0.3817, 0.9558, 0.5883], ["H", "2i", 0.4415, 0.7101, 0.6447], ["H", "2i", 0.4996, 0.306, 0.5192], ["H", "2i", 0.4647, 0.6842, 0.8498], ["O", "2i", 0.4927, 0.2858, 0.2081], ["N", "2i", 0.1635, 0.2117, 0.9259], ["Cl", "2i", 0.3165, 0.6111, 0.9618]], "relaxed_in": "r²SCAN+rVV10", "starting_structure": "a measured one from the Crystallography Open Database"}, "ground_state": {"method": "r²SCAN+rVV10", "program": "dft", "energy_above_hull_meV_per_atom": 174, "magnetic_order": "none"}, "notes_on_the_results": {"notes": ["Every transition is moved up by 0.74 eV, which makes the least direct gap 3.69 eV, as in HSE06. That is also its band gap.", "The transition across r²SCAN+rVV10's least direct gap, at the zone-boundary point k = (0.5, 0, 0), is forbidden or nearly so: its Kane energy 2|p|²/m is under 0.01 eV. The first transition at that point whose mean Kane energy is 1 eV or more lies 1.83 eV higher.", "Some polarisation reaches 1 per μm at 3.69 eV, and at 3.87 eV all of them do, a spread of 0.18 eV. The first polarisation lies at 27° from c and the last at 44° from a, 82° apart.", "Up to 11 eV, the mean ε₂, smoothed by 0.1 eV, has peaks of 0.86 at 4.3 eV, 0.80 at 4.9 eV, 6.6 at 6.0 eV and 0.77 at 7.4 eV."]}, "run_times": {"this_property": ["HSE06 single point with band energies (80 atoms, 12 k-points, bands at 6 k-points): 56 s on 32 vCPUs (Intel Xeon).", "r²SCAN+rVV10 single point with independent-particle optics (80 atoms, 24 k-points, 12-point k-mesh for the optics, 296 bands, k·p interpolation between the k-points): 42 s on 16 vCPUs (AMD EPYC).", "r²SCAN+rVV10 single point with independent-particle optics (80 atoms, 24 k-points, 1 k-point for the optics, 109 empty bands): 26 s on 16 vCPUs (AMD EPYC).", "Together these used 48 vCPU-minutes."]}}